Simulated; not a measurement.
{"formula": "LuGaO3", "space_group": "P6_3cm", "property": "infrared spectrum", "method": {"name": "r²SCAN, from the harmonic vibrations at Γ and the Born charges", "program": "dft", "known_error": "In our tests of r²SCAN on 200 measured infrared and Raman lines of 41 crystals, half of the frequencies were within 1.6% and nine in ten within 7%, soft ones worst, but no intensity was compared with a measurement."}, "notes": ["By symmetry, the optical modes are 15E2, seen in Raman spectra alone; 9A1 + 14E1, seen in both Raman and infrared spectra; and 5A2 + 5B1 + 10B2, seen in neither.", "Only a few kinds of bond are examined in naming a mode's motion, so it may also stretch others.", "The lines are at their harmonic, transverse frequencies. Stability away from Γ wasn't calculated. Intensities are areas, averaged over directions and for a mole of the formula as it's written. A relative one has the largest as 100, and is null where symmetry forbids the line. Brackets give the direction of the field that is absorbed. Only the main shares of the kinetic energy are given.", "The remaining notes are on the crystal's structure and ground state.", "The gap in r²SCAN is typically 20 to 30% too narrow, by our tests."], "values": {"infrared_active_lines": 23, "strongest_line_cm-1": 331, "its_intensity_km_per_mol": 1101, "total_intensity_km_per_mol": 3420, "highest_polar_longitudinal_frequency_cm-1": 715, "lines": [{"frequency_cm-1": 76, "symmetry": "E2", "relative_intensity": null, "raman_active": true, "kinetic_energy": "Lu 91%"}, {"frequency_cm-1": 89, "symmetry": "A2", "relative_intensity": null, "raman_active": false, "kinetic_energy": "Lu 92%"}, {"frequency_cm-1": 90, "symmetry": "B1", "relative_intensity": null, "raman_active": false, "kinetic_energy": "Lu 95%"}, {"frequency_cm-1": 105, "symmetry": "B2", "relative_intensity": null, "raman_active": false, "kinetic_energy": "Lu 91%"}, {"frequency_cm-1": 117, "symmetry": "E2", "relative_intensity": null, "raman_active": true, "kinetic_energy": "Ga 87%"}, {"frequency_cm-1": 118, "symmetry": "A1 (∥ c)", "relative_intensity": 0, "raman_active": true, "kinetic_energy": "Lu 97%"}, {"frequency_cm-1": 129, "symmetry": "E1 (⊥ c)", "relative_intensity": 0, "raman_active": true, "kinetic_energy": "Ga 61%, Lu 33%"}, {"frequency_cm-1": 150, "symmetry": "B2", "relative_intensity": null, "raman_active": false, "kinetic_energy": "Lu 95%"}, {"frequency_cm-1": 157, "symmetry": "E2", "relative_intensity": null, "raman_active": true, "kinetic_energy": "Lu 85%"}, {"frequency_cm-1": 159, "symmetry": "E1 (⊥ c)", "relative_intensity": 0, "raman_active": true, "kinetic_energy": "Lu 83%"}, {"frequency_cm-1": 166, "symmetry": "E1 (⊥ c)", "relative_intensity": 0, "raman_active": true, "kinetic_energy": "Lu 89%"}, {"frequency_cm-1": 166, "symmetry": "E2", "relative_intensity": null, "raman_active": true, "kinetic_energy": "Lu 85%"}, {"frequency_cm-1": 201, "symmetry": "E1 (⊥ c)", "relative_intensity": 0, "raman_active": true, "kinetic_energy": "Ga 90%"}, {"frequency_cm-1": 202, "symmetry": "E2", "relative_intensity": null, "raman_active": true, "kinetic_energy": "Ga 87%"}, {"frequency_cm-1": 204, "symmetry": "B2", "relative_intensity": null, "raman_active": false, "kinetic_energy": "Ga 74%, O 26%"}, {"frequency_cm-1": 222, "symmetry": "A1 (∥ c)", "relative_intensity": 16, "raman_active": true, "kinetic_energy": "O 37%, Lu 32%, Ga 31%"}, {"frequency_cm-1": 255, "symmetry": "B1", "relative_intensity": null, "raman_active": false, "kinetic_energy": "O 76%, Ga 22%"}, {"frequency_cm-1": 257, "symmetry": "A2", "relative_intensity": null, "raman_active": false, "kinetic_energy": "Ga 82%"}, {"frequency_cm-1": 258, "symmetry": "A1 (∥ c)", "relative_intensity": 2, "raman_active": true, "kinetic_energy": "Ga 80%, O 18%"}, {"frequency_cm-1": 259, "symmetry": "B2", "relative_intensity": null, "raman_active": false, "kinetic_energy": "Ga 79%"}, {"frequency_cm-1": 261, "symmetry": "E2", "relative_intensity": null, "raman_active": true, "kinetic_energy": "Ga 75%"}, {"frequency_cm-1": 261, "symmetry": "E1 (⊥ c)", "relative_intensity": 0, "raman_active": true, "kinetic_energy": "Ga 75%"}, {"frequency_cm-1": 264, "symmetry": "B1", "relative_intensity": null, "raman_active": false, "kinetic_energy": "Ga 75%, O 22%"}, {"frequency_cm-1": 298, "symmetry": "A1 (∥ c)", "relative_intensity": 0, "raman_active": true, "kinetic_energy": "O 80%"}, {"frequency_cm-1": 309, "symmetry": "A2", "relative_intensity": null, "raman_active": false, "kinetic_energy": "O 99%"}, {"frequency_cm-1": 328, "symmetry": "E1 (⊥ c)", "relative_intensity": 74, "raman_active": true, "kinetic_energy": "O 91%"}, {"frequency_cm-1": 331, "symmetry": "E1 (⊥ c)", "relative_intensity": 100, "raman_active": true, "kinetic_energy": "O 89%"}, {"frequency_cm-1": 336, "symmetry": "B2", "relative_intensity": null, "raman_active": false, "kinetic_energy": "O 94%"}, {"frequency_cm-1": 337, "symmetry": "E2", "relative_intensity": null, "raman_active": true, "kinetic_energy": "O 94%"}, {"frequency_cm-1": 342, "symmetry": "E2", "relative_intensity": null, "raman_active": true, "kinetic_energy": "O 94%"}, {"frequency_cm-1": 380, "symmetry": "E2", "relative_intensity": null, "raman_active": true, "kinetic_energy": "O 99%", "motion": "stretches Ga–O"}, {"frequency_cm-1": 389, "symmetry": "E1 (⊥ c)", "relative_intensity": 0, "raman_active": true, "kinetic_energy": "O 99%", "motion": "stretches Ga–O"}, {"frequency_cm-1": 398, "symmetry": "E2", "relative_intensity": null, "raman_active": true, "kinetic_energy": "O 92%", "motion": "stretches Ga–O"}, {"frequency_cm-1": 398, "symmetry": "A2", "relative_intensity": null, "raman_active": false, "kinetic_energy": "O 89%"}, {"frequency_cm-1": 400, "symmetry": "A1 (∥ c)", "relative_intensity": 52, "raman_active": true, "kinetic_energy": "O 56%, Ga 43%"}, {"frequency_cm-1": 402, "symmetry": "B2", "relative_intensity": null, "raman_active": false, "kinetic_energy": "O 90%"}, {"frequency_cm-1": 417, "symmetry": "E2", "relative_intensity": null, "raman_active": true, "kinetic_energy": "O 96%"}, {"frequency_cm-1": 421, "symmetry": "E1 (⊥ c)", "relative_intensity": 5, "raman_active": true, "kinetic_energy": "O 98%"}, {"frequency_cm-1": 424, "symmetry": "E1 (⊥ c)", "relative_intensity": 14, "raman_active": true, "kinetic_energy": "O 98%"}, {"frequency_cm-1": 448, "symmetry": "B1", "relative_intensity": null, "raman_active": false, "kinetic_energy": "O 99%"}, {"frequency_cm-1": 465, "symmetry": "E1 (⊥ c)", "relative_intensity": 8, "raman_active": true, "kinetic_energy": "O 95%", "motion": "stretches Ga–O"}, {"frequency_cm-1": 466, "symmetry": "A1 (∥ c)", "relative_intensity": 5, "raman_active": true, "kinetic_energy": "O 98%"}, {"frequency_cm-1": 483, "symmetry": "E2", "relative_intensity": null, "raman_active": true, "kinetic_energy": "O 97%", "motion": "stretches Ga–O"}, {"frequency_cm-1": 493, "symmetry": "B2", "relative_intensity": null, "raman_active": false, "kinetic_energy": "O 89%"}, {"frequency_cm-1": 509, "symmetry": "A1 (∥ c)", "relative_intensity": 3, "raman_active": true, "kinetic_energy": "O 97%"}, {"frequency_cm-1": 527, "symmetry": "B1", "relative_intensity": null, "raman_active": false, "kinetic_energy": "O 98%"}, {"frequency_cm-1": 534, "symmetry": "E2", "relative_intensity": null, "raman_active": true, "kinetic_energy": "O 99%", "motion": "stretches Ga–O"}, {"frequency_cm-1": 534, "symmetry": "E1 (⊥ c)", "relative_intensity": 0, "raman_active": true, "kinetic_energy": "O 100%", "motion": "stretches Ga–O"}, {"frequency_cm-1": 540, "symmetry": "A2", "relative_intensity": null, "raman_active": false, "kinetic_energy": "O 100%"}, {"frequency_cm-1": 545, "symmetry": "B2", "relative_intensity": null, "raman_active": false, "kinetic_energy": "O 99%"}, {"frequency_cm-1": 600, "symmetry": "A1 (∥ c)", "relative_intensity": 30, "raman_active": true, "kinetic_energy": "O 95%", "motion": "stretches Ga–O"}, {"frequency_cm-1": 601, "symmetry": "E1 (⊥ c)", "relative_intensity": 0, "raman_active": true, "kinetic_energy": "O 90%", "motion": "stretches Ga–O"}, {"frequency_cm-1": 603, "symmetry": "E2", "relative_intensity": null, "raman_active": true, "kinetic_energy": "O 90%", "motion": "stretches Ga–O"}, {"frequency_cm-1": 634, "symmetry": "E2", "relative_intensity": null, "raman_active": true, "kinetic_energy": "O 100%", "motion": "stretches Ga–O"}, {"frequency_cm-1": 635, "symmetry": "E1 (⊥ c)", "relative_intensity": 0, "raman_active": true, "kinetic_energy": "O 100%", "motion": "stretches Ga–O"}, {"frequency_cm-1": 664, "symmetry": "B2", "relative_intensity": null, "raman_active": false, "kinetic_energy": "O 96%", "motion": "stretches Ga–O"}, {"frequency_cm-1": 669, "symmetry": "A1 (∥ c)", "relative_intensity": 0, "raman_active": true, "kinetic_energy": "O 100%", "motion": "stretches Ga–O"}, {"frequency_cm-1": 720, "symmetry": "B2", "relative_intensity": null, "raman_active": false, "kinetic_energy": "O 85%", "motion": "stretches Ga–O"}]}, "structure": {"cell": {"a": 5.933, "c": 11.615}, "sites": [["Lu", "2a", 0, 0, 0], ["Lu", "4b", "1/3", "2/3", 0.0426], ["Ga", "6c", 0.3342, 0, 0.2751], ["O", "2a", 0, 0, 0.2988], ["O", "4b", "1/3", "2/3", 0.2552], ["O", "6c", 0.3048, 0, 0.112], ["O", "6c", 0.3615, 0, 0.4369]], "relaxed_in": "r²SCAN", "starting_structure": "a calculated one from the Materials Project"}, "ground_state": {"method": "r²SCAN", "program": "dft", "energy_above_hull_meV_per_atom": 12, "magnetic_order": "none"}, "notes_on_the_results": {"notes": ["The Born charges, as means over directions and each element's atoms, are 3.66 for Lu, 3.09 for Ga and −2.25 for O."]}, "run_times": {"this_property": ["r²SCAN DFPT Γ-point phonons, permittivity and Born charges with their ground state (30 atoms, 32 k-points, further k-points of its own for the field's response): 7 s on one H100 GPU."]}}